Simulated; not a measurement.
{"formula": "MgGaVO4", "space_group": "Imma", "property": "lattice thermal conductivity", "of": {"temperature_K": 300}, "method": {"name": "harmonic phonons by finite displacements in r²SCAN+U", "program": "Our DFT code for the forces and phonopy 4.13 for the interpolation, with our own scripts for the force constants and sums", "known_error": "In our tests of r²SCAN, 11 of 136 crystals with a measured structure had an imaginary mode, and in 7 crystals whose lowest mode was at 20i to 73i cm⁻¹, VASP's lay within 9 cm⁻¹ of it."}, "notes": ["Its magnetic state has less symmetry than its space group, as has any distortion that comes with it, which can split modes, and where it makes two kinds of one named point, the softer is listed.", "Wavevectors q are in the reciprocal axes of the conventional cell.", "The remaining notes are on the crystal's structure and ground state.", "In our tests on oxides, the gap in r²SCAN with a U missed measured ones by 0.5 eV on average, and was about as often too wide as too narrow.", "r²SCAN+U can choose the wrong magnetic order, or give one to a crystal that really has none."], "values": {"conductivity_W_per_m_K": null}, "structure": {"cell": {"a": 5.899, "b": 5.883, "c": 8.304}, "sites": [["Mg", "4c", 0.25, 0.25, 0.25], ["Ga", "4e", 0, 0.25, 0.6313], ["V", "4a", 0, 0, 0], ["O", "8h", 0, 0.0076, 0.238], ["O", "8i", 0.2418, 0.25, 0.0015]], "relaxed_in": "r²SCAN+U (U = 1 eV on V)", "starting_structure": "a calculated one from the Alexandria database"}, "ground_state": {"method": "r²SCAN+U", "program": "our DFT code", "energy_above_hull_meV_per_atom": 0, "magnetic_order": "antiferromagnetic"}, "notes_on_the_results": {"notes": ["No conductivity was calculated, since the Boltzmann equation needs every phonon to be real.", "There are imaginary modes at 4 of the 6 wavevectors that were calculated. The lowest calculated mode is 268i cm⁻¹ at the zone-boundary point q = (0, 0, 1). It has 98% of its kinetic energy on O, and moves the atoms mostly along b. O moves furthest. So the crystal, as calculated, would distort at 0 K."]}, "run_times": {"this_property": ["Our DFT code, r²SCAN+U single point, 119 runs (spin-polarised): from 20 s (28 atoms, 96 k-points) to 5.8 min (56 atoms, 48 k-points) on 16 vCPUs, summing to 4.0 h.", "Our DFT code, PBEsol+U single point, 2 runs (28 atoms, 32 k-points, spin-polarised): 22 to 24 s each on 4 vCPUs.", "Our DFT code, PBEsol+U single point (28 atoms, 160 k-points, spin-polarised): 19 s on 16 vCPUs (AMD EPYC).", "Our DFT code, PBEsol+U search for the lowest filling of the orbitals (28 atoms, 15 k-points, spin-polarised, light settings): 77 s on 4 vCPUs (AMD EPYC).", "Our DFT code, PBEsol+U relaxation (28 atoms, 32 k-points, spin-polarised, 6 steps): 15 s on 16 vCPUs (AMD EPYC).", "Our DFT code, PBEsol+U single point with band energies, 2 runs (28 atoms, 160 k-points, spin-polarised): 16 s (bands at 12 k-points) and 27 s (bands at 80 k-points) on 16 vCPUs (AMD EPYC).", "Our DFT code, PBEsol+U DFPT permittivity and Born charges with their ground state (28 atoms, 64 k-points, further k-points of its own for the field's response, spin-polarised): 2.0 min on 16 vCPUs (AMD EPYC).", "phonopy, phonon spectrum and thermal properties from given force constants (14 atoms): 11 s on 4 vCPUs (AMD EPYC).", "phonopy, phonon density of states from given force constants (14 atoms): 6 s on 4 vCPUs (AMD EPYC).", "Together these used 64 vCPU-hours."]}}